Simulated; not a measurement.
{"formula": "Ho4NiB14", "space_group": "P4/mnc", "property": "Bader charges", "method": {"name": "r²SCAN, with Bader's analysis of the density", "program": "our DFT code", "known_error": "In our tests on ten compounds of lanthanides with 4f in the core, our DFT code's charge on the lanthanide was 0.03 to 0.08 e higher than VASP's, and no other element's differed by more."}, "notes": ["Sites are numbered by element in the order of the structure's list, and are given only where an element's atoms differ by 0.05 e or more.", "A Bader charge is not an oxidation state: in a salt it's usually smaller, and in an alloy it also counts how the atoms share the space.", "Our own script averages the atoms' charges, and gives any maximum of the density on a bond between two like atoms of a non-metal or metalloid to those atoms.", "Electrons between the atoms, as in an electride, count as an atom's unless the density has a maximum there.", "The remaining notes are on the crystal's structure and ground state.", "Ho is calculated as trivalent, with its 4f electrons held in the core, so their moment and levels are left out. Its PAW file is pslibrary's, regenerated with an added f projector that was set by agreement with VASP."], "values": {"mean_charges_e": {"Ho": 1.71, "Ni": -0.09, "B": -0.48}, "charges_of_unlike_sites_e": {"B1": -0.52, "B2": -0.44, "B3": -0.49}, "mean_basin_volumes_Å3": {"Ho": 13.8, "Ni": 10.3, "B": 9.1}}, "structure": {"cell": {"a": 7.195, "c": 7.445}, "sites": [["Ho", "8h", 0.1938, 0.3313, 0], ["Ni", "2a", 0, 0, 0], ["B", "4e", 0, 0, 0.3887], ["B", "8g", 0.0892, 0.5892, 0.25], ["B", "16i", 0.0391, 0.8256, 0.2314]], "relaxed_in": "r²SCAN", "starting_structure": "a measured one from the Crystallography Open Database"}, "ground_state": {"method": "r²SCAN", "program": "our DFT code", "energy_above_hull_meV_per_atom": 0, "magnetic_order_without_4f_moments": "none"}, "run_times": {"this_property": ["Our DFT code, r²SCAN single point with Bader charges (38 atoms, 250 k-points): 42 s on 16 vCPUs (AMD EPYC)."]}}